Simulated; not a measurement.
{"formula": "SrEuHf2O6", "space_group": "Cmmm", "property": "magnetic ground state among collinear orders", "method": {"name": "r²SCAN", "program": "dft", "known_error": "On compounds whose moments are Eu's in our tests, it told rightly whether a magnet has a net moment or is an antiferromagnet in 40 of 65, gave a net moment to 25 of the 51 antiferromagnets, and gave moments to all 6 that have no magnetic order. Its competing phases and elements may have used any of our builds. Put on one zero, their energies agreed within 0.13 meV per atom in nine of ten, but about one magnetic run in fifty ended in another state."}, "notes": ["The moments are spins alone, and a site's is that within a sphere whose radius is about 0.4 of its atom's shortest bond.", "The values with spin–orbit coupling rest on a further run, with no atom moved and the spins started along c. All the others leave it out.", "r²SCAN can make the volume of a compound of divalent Eu 5% too small.", "r²SCAN puts europium's filled 4f states too high, so the real gap may be much wider than r²SCAN's.", "The ground state's two gaps alone don't show whether spin–orbit coupling has inverted the bands.", "With spin–orbit coupling a gap in r²SCAN is usually too narrow, unless the bands are inverted, so it needn't be nearer the real one than the gap without."], "caution": "Some of these results are doubtful; see the notes after them.", "structure": {"cell": {"a": 8.11, "b": 8.123, "c": 4.153}, "sites": [["Sr", "2a", 0, 0, 0], ["Eu", "2b", 0.5, 0, 0], ["Hf", "4f", 0.25, 0.25, 0.5], ["O", "4e", 0.25, 0.25, 0], ["O", "4h", 0.3034, 0, 0.5], ["O", "4j", 0, 0.1968, 0.5]], "relaxed_in": "r²SCAN", "starting_structure": "a calculated one, made by putting other elements into a structure from the Materials Project or the Crystallography Open Database and relaxing it with the learned potential PET-OMat"}, "values": {"magnetic_order": "antiferromagnetic", "kind_of_order_is_decided_in_this_method": false, "net_moment_μB_per_formula_unit": 0.0, "site_moments_μB": {"Eu": [6.79, -6.79]}, "with_spin_orbit": {"sizes_of_spin_moments_μB": {"Eu": 6.76}}, "without_it_on_the_same_k_points": {"sizes_of_spin_moments_μB": {"Eu": 6.79}}, "list_of_orders": [{"order": "the ground state's order (spins opposed in all of the Eu–Eu pairs at 4.15 Å and none at 5.74 Å)", "energy_meV_per_magnetic_atom": -0.8}, {"order": "spins opposed in all of the Eu–Eu pairs at 4.15 Å and half at 5.74 Å", "energy_meV_per_magnetic_atom": -0.1}, {"order": "parallel spins", "energy_meV_per_magnetic_atom": 0}, {"order": "spins opposed in none of the Eu–Eu pairs at 4.15 Å and half at 5.74 Å", "energy_meV_per_magnetic_atom": 0.6}, {"order": "spins opposed in all of the Eu–Eu pairs at 4.15 Å and all at 5.74 Å", "energy_meV_per_magnetic_atom": 0.7}]}, "ground_state": {"method": "r²SCAN", "program": "dft", "energy_above_hull_meV_per_atom": 22}, "notes_on_the_results": {"notes": ["By their coarse meshes of k-points, the list's energies can be several meV off.", "The magnetic order is undecided, since the lowest states are too close to rank with confidence. One of them has a net moment of 7.0 μB per formula unit, and the values are for another. Spins are opposed in all of the Eu–Eu pairs at 4.15 Å and in none at 5.74 Å. The spins form alternating (001) layers, 4.2 Å apart. The pairs that O bridges at over 140° are Eu–O–Eu at 5.74 Å (180°), all parallel.", "This is the lowest state found from six collinear starts. The list's distances and energies, per Eu, are from rougher runs with fewer k-points, on the structure relaxed from parallel spins. With the full k-points, and relaxed only where that promised a gain, this state lies 0.7 meV per Eu below parallel spins. Relaxing this order promised next to no gain, so its structure is the one to which the parallel start relaxed. The gap depends on the order: in r²SCAN and on the same k-points, another state, with a net moment of 7.0 μB per formula unit, has a gap that is 0.12 eV narrower. The list leaves out further states, from +1.3 up."]}}